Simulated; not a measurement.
{"series": "The resistance of grain boundaries in TaC (rock salt): symmetric tilt about [1-10]", "what_changes": "the tilt angle, which is 0° on (001). A member keeps its usual name, which may be another description of the same boundary.", "about": "These values are gathered from the members' own records, and the series may have further members that aren't given here. A pair of members is compared in the methods that have both. The methods disagree on it if two put it in opposite orders, each by more than any stated margin, and it's otherwise too close to tell if one is within that margin. Signs are counted likewise. A percentage is null where the mean size is within the margin. Agreement between methods doesn't show that they're right.", "quantities": [{"quantity": "the specific resistance at 300 K, in fΩ m²", "methods_and_checks": ["Landauer transmission from plane-wave DFT, in r²SCAN, PBEsol, LAK (the meta-GGA of Lebeda, Aschebrock and Kümmel) and PBEsol+SOC (with spin–orbit coupling), across one flat, ordered boundary that r²SCAN relaxed from potentials' proposals. The resistance leaves out the perfect crystals' ballistic one. We found no usable measurement of the resistance of a boundary or fault in such a compound. On elemental metals' clean boundaries this method missed its lab check, as in earlier studies, since real polycrystals resisted up to several times as much."], "members": [{"member": "Σ83 (119)[1-10] symmetric tilt boundary, at 17.9°", "note": "In the transmission's longer slab r²SCAN leaves a force of 0.36 eV/Å on a relaxed atom.", "r²SCAN": 1.77, "PBEsol": 1.73, "LAK": 1.74, "PBEsol+SOC": 1.76}, {"member": "Σ27 (115)[1-10] symmetric tilt boundary, at 31.6°", "note": "In the transmission's longer slab r²SCAN leaves a force of 0.46 eV/Å on a relaxed atom.", "r²SCAN": 1.96, "PBEsol": 1.9, "LAK": 1.96, "PBEsol+SOC": 1.89}, {"member": "Σ9 (114)[1-10] symmetric tilt boundary, at 38.9°", "note": "In the transmission's longer slab r²SCAN leaves a force of 0.41 eV/Å on a relaxed atom.", "r²SCAN": 1.73, "PBEsol": 1.72, "LAK": 1.69, "PBEsol+SOC": 1.74}, {"member": "Σ11 (113)[1-10] symmetric tilt boundary, at 50.5°", "r²SCAN": 0.924, "PBEsol": 0.91, "LAK": 0.911, "PBEsol+SOC": 0.922}, {"member": "Σ67 (337)[1-10] symmetric tilt boundary, at 62.4°", "note": "In the transmission's longer slab r²SCAN leaves a force of 0.32 eV/Å on a relaxed atom.", "r²SCAN": 1.83, "PBEsol": 1.78, "LAK": 1.8, "PBEsol+SOC": 1.77}, {"member": "Σ3 (112)[1-10] symmetric tilt boundary, at 70.5°", "note": "In the transmission's longer slab r²SCAN leaves a force of 0.27 eV/Å on a relaxed atom.", "r²SCAN": 1.57, "PBEsol": 1.56, "LAK": 1.53, "PBEsol+SOC": 1.55}, {"member": "Σ43 (335)[1-10] symmetric tilt boundary, at 80.6°", "note": "In the transmission's longer slab r²SCAN leaves a force of 0.16 eV/Å on a relaxed atom.", "r²SCAN": 1.14, "PBEsol": 1.12, "LAK": 1.16, "PBEsol+SOC": 1.13}, {"member": "Σ17 (223)[1-10] symmetric tilt boundary, at 86.6°", "note": "In the transmission's longer slab r²SCAN leaves a force of 0.21 eV/Å on a relaxed atom.", "r²SCAN": 1.25, "PBEsol": 1.2, "LAK": 1.26, "PBEsol+SOC": 1.21}, {"member": "Σ3 (111)[1-10] symmetric tilt boundary, at 109.5°", "note": "In the transmission's longer slab r²SCAN leaves a force of 0.27 eV/Å on a relaxed atom.", "r²SCAN": 0.813, "PBEsol": 0.783, "LAK": 0.811, "PBEsol+SOC": 0.774}, {"member": "Σ11 (332)[1-10] symmetric tilt boundary, at 129.5°", "note": "Few or none of the search's random starts led straight to this form, so a lower one may well exist. In the transmission's longer slab r²SCAN leaves a force of 0.27 eV/Å on a relaxed atom.", "r²SCAN": 1.93, "PBEsol": 1.87, "LAK": 1.96, "PBEsol+SOC": 1.85}, {"member": "Σ59 (553)[1-10] symmetric tilt boundary, at 134.0°", "note": "In the transmission's longer slab r²SCAN leaves a force of 0.27 eV/Å on a relaxed atom.", "r²SCAN": 1.25, "PBEsol": 1.22, "LAK": 1.26, "PBEsol+SOC": 1.23}, {"member": "Σ9 (221)[1-10] symmetric tilt boundary, at 141.1°", "note": "In the transmission's longer slab r²SCAN leaves a force of 0.20 eV/Å on a relaxed atom.", "r²SCAN": 1.35, "PBEsol": 1.33, "LAK": 1.35, "PBEsol+SOC": 1.34}, {"member": "Σ19 (331)[1-10] symmetric tilt boundary, at 153.5°", "note": "In the transmission's longer slab r²SCAN leaves a force of 0.23 eV/Å on a relaxed atom.", "r²SCAN": 2.49, "PBEsol": 2.43, "LAK": 2.5, "PBEsol+SOC": 2.42}, {"member": "Σ51 (551)[1-10] symmetric tilt boundary, at 163.9°", "note": "In the transmission's longer slab r²SCAN leaves a force of 0.34 eV/Å on a relaxed atom.", "r²SCAN": 0.891, "PBEsol": 0.899, "LAK": 0.86, "PBEsol+SOC": 0.902}], "agreement": {"margin": 0.02, "all methods": {"on_each_member's_sign": {"agree": 14, "disagree": 0}, "on_each_pair's_order": {"agree": 86, "disagree": 0, "too_close_to_tell": 5}}, "PBEsol against r²SCAN": {"on_each_member's_sign": {"agree": 14, "disagree": 0}, "on_each_pair's_order": {"agree": 88, "disagree": 0, "too_close_to_tell": 3}, "mean_difference": -0.0319, "mean_absolute_difference_as_percent_of_the_mean_size": 2.2, "mean_absolute_difference_in_changes_between_members_as_percent_of_their_mean_size": 4.5}, "LAK against r²SCAN": {"on_each_member's_sign": {"agree": 14, "disagree": 0}, "on_each_pair's_order": {"agree": 89, "disagree": 0, "too_close_to_tell": 2}, "mean_difference": -0.00757, "mean_absolute_difference_as_percent_of_the_mean_size": 1.3, "mean_absolute_difference_in_changes_between_members_as_percent_of_their_mean_size": 4.8}, "PBEsol+SOC against r²SCAN": {"on_each_member's_sign": {"agree": 14, "disagree": 0}, "on_each_pair's_order": {"agree": 87, "disagree": 0, "too_close_to_tell": 4}, "mean_difference": -0.0293, "mean_absolute_difference_as_percent_of_the_mean_size": 2.2, "mean_absolute_difference_in_changes_between_members_as_percent_of_their_mean_size": 6.3}}}]}